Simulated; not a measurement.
{"formula": "ScZr3In", "space_group": "Cmcm", "property": "relaxed structure and formation energy", "method": {"name": "r²SCAN", "program": "dft", "known_error": "On alloys and other crystals with few anions or none in our tests, it missed measured formation enthalpies by 0.05 eV per atom and volumes by 1.5% on average. Its competing phases and elements may have used any of our builds. Put on one zero, their energies agreed within 0.13 meV per atom in nine of ten, but about one magnetic run in fifty ended in another state."}, "notes": ["A learned potential took the relaxation's first steps, and DFT finished it. No distortion of lower symmetry was looked for, except any that an order of spins or orbitals brings, so the crystal may be unstable against one.", "The hull is built from a list of measured and predicted phases of these elements, in the same method. Most of those were relaxed by a learned potential and then loosely by DFT, which in a few left the potential's cell as it was.", "In our tests the cohesive energies of 22 transition metals missed by 0.4 eV per atom on average, and a compound carries its elements' errors in proportion.", "The states at the Fermi level are averaged over about 0.1 eV.", "A label such as Zr1 counts that element's sites, in the structure's order.", "The formation energy is relative to hcp Sc (ferromagnetic in r²SCAN, unlike the real metal; the moments lower that metal by about 40 meV per Sc atom), ω-Zr (lower in r²SCAN than its usual form) and tetragonal In.", "Our list of phases has no other structure of this formula, so none was compared."], "caution": "Some of these results are doubtful; see the notes after them.", "structure": {"cell": {"a": 4.345, "b": 23.655, "c": 4.468}, "sites": [["Sc", "4c", 0, 0.2482, 0.25], ["Zr", "4c", 0, 0.4516, 0.25], ["Zr", "4c", 0, 0.6446, 0.25], ["Zr", "4c", 0, 0.8508, 0.25], ["In", "4c", 0, 0.0511, 0.25]], "relaxed_in": "r²SCAN", "before_relaxation": {"source": "a calculated one from the Alexandria database", "space_group": "Cmcm", "cell": {"a": 4.357, "b": 23.486, "c": 4.473}, "sites": [["Sc", "4c", 0, 0.2484, 0.25], ["Zr", "4c", 0, 0.4508, 0.25], ["Zr", "4c", 0, 0.6464, 0.25], ["Zr", "4c", 0, 0.8501, 0.25], ["In", "4c", 0, 0.0512, 0.25]]}}, "values": {"formation_energy_eV_per_atom": -0.15, "energy_above_hull_meV_per_atom": 114, "cohesive_energy_eV_per_atom": 4.85, "band_gap_eV": 0.0, "states_at_fermi_level_per_eV_per_atom": 1.08, "unenhanced_sommerfeld_coefficient_mJ_per_K2_per_mol_of_atoms": 2.54, "density_g_per_cm3": 6.27, "volume_Å3_per_atom": 22.96, "magnetic_order": "ferromagnetic", "kind_of_order_is_decided_in_this_method": false, "net_moment_μB_per_formula_unit": 0.49, "dimensions_of_bonding": 3, "is_polar": false, "nearest_neighbours_Å": {"Zr–In": 3.1, "Sc–Sc": 3.12, "Zr–Zr": 3.12}, "neighbours": {"Sc": "4 Sc at 3.12 Å and 8 Zr at 3.24 to 3.38 Å [cuboctahedron]", "Zr1": "6 In (4 at 3.12 and 2 at 3.20 Å) and 6 Zr (2 at 3.19, 2 at 3.20 and 2 at 3.23 Å) [cuboctahedron]", "Zr2": "2 In at 3.10 Å, 6 Zr (4 at 3.12 and 2 at 3.19 Å) and 4 Sc (2 at 3.28 and 2 at 3.38 Å) [cuboctahedron]", "Zr3": "6 Zr (4 at 3.12 and 2 at 3.23 Å), 2 In at 3.22 Å and 4 Sc (2 at 3.24 and 2 at 3.26 Å) [cuboctahedron]", "In": "10 Zr at 3.10 to 3.22 Å and 2 In at 3.29 Å [cuboctahedron]"}, "lowest_mixture_of_other_formulas": [{"formula": "Zr3In", "space_group": "Pm-3m", "share_of_atoms": 0.463, "formation_energy_eV_per_atom": -0.298, "structure_is_from": "the Materials Project"}, {"formula": "ScZr8", "space_group": "P6/mmm", "share_of_atoms": 0.284, "formation_energy_eV_per_atom": -0.02, "structure_is_by_analogy": true}, {"formula": "Sc2In", "space_group": "P6_3/mmc", "share_of_atoms": 0.253, "formation_energy_eV_per_atom": -0.477, "structure_is_from": "the Materials Project"}], "energy_above_that_mixture_meV_per_atom": 114}, "notes_on_the_results": {"notes": ["The magnetic order is undecided, since the lowest states are too close to rank with confidence. DFT often gives a metal weak moments that the real one lacks, so this one's may not be real."]}, "run_times": {"relaxation_and_ground_state": ["The learned potential PET-MAD, first guess at the structure, which DFT may not use (10 atoms): 20 s on 4 vCPUs (Intel Xeon).", "r²SCAN single point, 4 runs (10 atoms): from 16 s (160 k-points, light settings) to 45 s (160 k-points, spin-polarised, light settings) on 4 vCPUs (Intel Xeon), summing to 2.2 min.", "r²SCAN single point, 11 runs: from 12 s (10 atoms, 480 k-points) to 2.4 min (20 atoms, 144 k-points, spin-polarised, light settings) on 16 vCPUs (Intel Xeon), summing to 11 min.", "r²SCAN relaxation (10 atoms, 243 k-points, spin-polarised, 6 steps): 43 s on 16 vCPUs (Intel Xeon).", "r²SCAN single point with band energies (10 atoms, 480 k-points, bands at 177 k-points, spin-polarised): 48 s on 16 vCPUs (Intel Xeon).", "Together these used 3.6 vCPU-hours."]}}